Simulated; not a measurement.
{"formula": "InP", "space_group": "F-43m", "property": "the electronic and static permittivities, Born charges and optical vibrations at Γ", "method": {"name": "a repeat of the dielectric response, starting from the crystal as relaxed in r²SCAN+rVV10", "program": "VASP 6.6.1", "run_in": "r²SCAN+rVV10", "the_first_calculation_was_run_in": "r²SCAN+rVV10", "as_run": ["VASP calculated the response to a field from finite fields, and the vibrations at Γ from displacements in r²SCAN+rVV10, for the crystal as our DFT code relaxed it."], "by_quantity": ["birefringence: r²SCAN+rVV10, of the electrons alone, at long wavelengths; in size", "refractive index: r²SCAN+rVV10, of the electrons alone, at long wavelengths"], "the_first_calculation_in_general": "Perturbation theory gives the electronic permittivity and, except in most magnets, the Born charges. Where it can't take the ground state's functional, another stands in. Harmonic vibrations give the ions' part. Against measurements, r²SCAN's electronic permittivity was typically 5% off (HSE06's 2%), at worst 31% high or 66% low, and the top frequency 3%. Across 120 crystals, r²SCAN's static permittivity was typically 4% off below 20, and 21% above. Our DFT code gives the electrons' response and force constants. A repeat uses VASP. Our own scripts take slopes where runs give only forces or Berry phases, impose symmetry and sum rules, find the modes, and apply Gonze and Lee's formulas.", "caveats": ["VASP's response to a field is on a fixed k-mesh, and unlike our DFT code's has no test of its own error."]}, "notes": ["VASP calculated the response to a field from finite fields, and the vibrations at Γ from displacements in r²SCAN+rVV10, for the crystal as our DFT code relaxed it.", "VASP's response to a field is on a fixed k-mesh, and unlike our DFT code's has no test of its own error. We set its finite fields up to 2.5 times as strong as those from which VASP warns of tunnelling."], "values": {"electronic_permittivity": 9.58, "static_permittivity": 12.5, "refractive_index": 3.096, "birefringence": 0, "lowest_optical_vibration_at_Γ_in_cm⁻¹": 299, "highest_vibration_at_Γ_without_the_longitudinal_shift_in_cm⁻¹": 299, "highest_vibration_at_Γ_with_the_longitudinal_shift_in_cm⁻¹": 342}, "structure": {"cell": {"a": 5.886}, "sites": [["In", "4a", 0, 0, 0], ["P", "4c", 0.25, 0.25, 0.25]], "relaxed_in": "r²SCAN+rVV10", "starting_structure": "a measured one from the Crystallography Open Database"}, "notes_on_the_results": {"notes": ["Electronic permittivity ε∞, with the ions held: 9.58. Well below the gap and above the vibrations, the mean gives a refractive index of 3.096.", "Born charges in e, as means over directions: In +2.57, P −2.57.", "Static permittivity, with the ions free and the cell held: 12.5. The ions' part comes from the vibration at 299 cm⁻¹, whose kinetic energy is 79% P and 21% In.", "Optical vibrations at Γ, without the longitudinal shift, in cm⁻¹: 299* (×3). Those marked * are infrared-active. With the field that a long polar wave brings, the highest frequency in any direction is 342 cm⁻¹."]}, "run_times": {"this_calculation": ["VASP, r²SCAN+rVV10 finite-field permittivity and Born charges with their ground state (2 atoms, 8×8×8 k-mesh): 1.8 h on 16 vCPUs (AMD EPYC).", "VASP, r²SCAN+rVV10 forces in one displaced cell for Γ phonons, 2 runs (2 atoms, 432 k-points): 50 to 51 s each on 16 vCPUs (AMD EPYC).", "Together these used 30 vCPU-hours."]}}